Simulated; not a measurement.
{"formula": "RbPaIrO6", "space_group": "Imma", "property": "Bader charges", "method": {"name": "r²SCAN, with Bader's analysis of the density", "program": "our DFT code", "known_error": "In our tests on over 100 crystals, our DFT code's and VASP's mean charges of an element differed by 0.01 e in the median, and by about 0.3 e at most, in perchlorates, where our DFT code's match a calculation with all the electrons."}, "notes": ["Sites are numbered by element in the order of the structure's list, and are given only where an element's atoms differ by 0.05 e or more.", "A Bader charge is not an oxidation state: in a salt it's usually smaller, and in an alloy it also counts how the atoms share the space.", "Our own script averages the atoms' charges, and gives any maximum of the density on a bond between two like atoms of a non-metal or metalloid to those atoms.", "The values leave out spin–orbit coupling.", "The remaining notes are on the crystal's structure and ground state.", "Few compounds of Pa have been made, so a missing competing phase is likelier than usual.", "The ground state's two gaps alone don't show whether spin–orbit coupling has inverted the bands.", "With spin–orbit coupling a gap in r²SCAN is usually too narrow, unless the bands are inverted, so it needn't be nearer the real one than the gap without.", "The magnetic orders were compared without spin–orbit coupling, which is strong on Ir, and can change which is lowest.", "r²SCAN can choose the wrong magnetic order, or give one to a crystal that really has none."], "caution": "The crystal's structure or ground state is in some doubt; see the notes after the results.", "values": {"mean_charges_e": {"Rb": 0.92, "Pa": 2.99, "Ir": 2.4, "O": -1.05}, "charges_of_unlike_sites_e": {"O1": -0.89, "O2": -1.22, "O3": -1.05}, "mean_basin_volumes_Å3": {"Rb": 31.1, "Pa": 15.9, "Ir": 10.5, "O": 16.0}}, "structure": {"cell": {"a": 7.32, "b": 7.925, "c": 10.742}, "sites": [["Rb", "4e", 0, 0.25, 0.5946], ["Pa", "4a", 0, 0, 0], ["Ir", "4c", 0.25, 0.25, 0.25], ["O", "4e", 0, 0.25, 0.2927], ["O", "4e", 0, 0.25, 0.9221], ["O", "16j", 0.2144, 0.079, 0.1267]], "relaxed_in": "r²SCAN", "starting_structure": "a calculated one from the Alexandria database"}, "ground_state": {"method": "r²SCAN", "program": "our DFT code", "energy_above_hull_meV_per_atom": 68, "magnetic_order": "antiferromagnetic"}, "notes_on_the_results": {"notes": ["The remaining notes are on the crystal's structure and ground state.", "Without a U, the gap in r²SCAN of a compound with moments on an open d shell can be several times too narrow."]}, "run_times": {"this_property": ["Our DFT code, r²SCAN single point with Bader charges (18 atoms, 5×5×5 k-mesh, spin-polarised): 46 s on 16 vCPUs (Intel Xeon)."]}}